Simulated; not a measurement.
{"what": "Modifying a surface, as before an etch: added HF, on a rearranged form of bare anatase TiO₂(001)", "coverage": "14 HF molecules in the cell, which is 10.9 per nm², or 14/9 for each (1×1) cell of the unreconstructed face", "series": "The coverage changes, through 1, 2, 4, 7, 9 and 14 in the cell.", "method": "Plane-wave PAW DFT in our DFT code, with a smooth cutoff centred on 570 eV, a Γ-centred 2×2 mesh, a dipole correction, and Gaussian smearing of 0.02 eV, extrapolated to zero. Slabs and gases were relaxed in r²SCAN+rVV10. RPBE, rev-vdW-DF2 and HSE06 are single points on the r²SCAN+rVV10 structures and lattice, and of those only rev-vdW-DF2 has dispersion. The cell keeps the untreated lattice, so a modified layer can be strained. Energies have no zero-point, thermal or spin–orbit terms, and none is a barrier. Each slab's energy had a search for lower electronic states, spin-polarised ones included (a lighter one in HSE06). Each gas is the lowest of a few shapes, in each functional's own lowest spin, which needn't be the measured ground state.", "starting_surface": "Ti₃₆O₇₂, over 128.3 Å². The slab was cut from the bulk crystal, with 4 trilayers, of which the lowest 2 are held. Its back is bare and relaxed. This slab is the plain cut, which leaves out any reconstruction of the real clean face. An adsorbate can open its strained Ti–O–Ti bridges. All that, and any count in its name, describes the surface as it was first made. A further search with nothing added, on learned potentials and then in DFT, found a rearranged form, which is the start here. Its energy against the first, in eV a cell, is -0.79 in r²SCAN+rVV10, -2.06 in RPBE and -0.95 in rev-vdW-DF2. Back bonds broken: 8 Ti–O. New ones: 3 Ti–O. Atoms other than H, N, O, S and halogens that lie over 1.2 Å from the first places that they best match: 2 Ti (up to 2.6 Å). Its top, from which heights count, lies 1.7 Å above the first form's. A real surface needn't have this form.", "search": "Basin hopping with short anneals, on the learned potentials PET-MAD-XS and PET-MAD-S (1.6), which have no spin, tried 9,969 structures, with the added atoms on the surface, in its bonds and beneath it. From the lowest, 200 more were tried on another learned potential. The lowest from a search that began on the surface as it was first made was a start and a candidate too. The lowest structures at a neighbouring coverage (after a further search) and with other added elements were also tried here, first on a learned potential. The surface's own atoms could move, but none was added or lost. A structure didn't count if a molecule had come off (but for a hydride that hydrogen bonds hold), if two like added atoms had bonded, if one lay among the held atoms, or if it stood over 6 Å above the starting top. DFT calculated 21 of them and relaxed 14, with PET-MAD-S choosing the optimiser's steps. The lowest in this cell needn't be the real surface's form, nor one that it can reach.", "known_errors": "This surface's values haven't been checked against measurements. On elemental metals, r²SCAN+rVV10 overbound 14 measured adatoms by a mean 12% of their bonds (0.41 eV), and RPBE erred by 5%. Against nine measured enthalpies of reactions among main-group gases, the bare electronic energies were off by a mean 2% (0.16 eV) in r²SCAN+rVV10, 8% in RPBE, 5% in rev-vdW-DF2 and 2% in HSE06. Against four of tungsten's fluorides, which also lack spin–orbit coupling, r²SCAN+rVV10 overbound by a mean 7% (0.9 eV). Removal energies haven't been checked against measurements, and aren't etch rates. They can jump by several eV between coverages, with how well the hole heals. Of about 1,600 whose remaining atoms another calculation also reached, a fifth were over 10% lower with the rest in its lowest known form. RPBE's removal energies can be far below the others'. In one test each on Si, TiN and HfO₂, relaxing the slabs in RPBE at its own volume raised them by 1, 5 and 19% (up to 0.65 eV), which closed under a fifth of that difference. A second search, twice as hard and from another seed, ended over 0.05 eV a cell above or below the first in 3 of 78 plain overlayers, and in 33 of 76 rebuilt layers. Those 33 differed by a median 3% of the mean reaction energy (0.04 eV), and four by over 10%. On the same structures and one k-point, VASP differed from our DFT code by a mean 0.7% in both 173 reaction energies (0.01 eV) and 100 removal energies (0.03 eV). Lower structures can still have been missed. A rebuilt layer's shift of levels depends on the structure that its search ended in, which all the methods share. In 76 such layers a second search moved it by a mean 22% (0.24 eV) in r²SCAN+rVV10, and by up to 2 eV, with a change of sign. It moved 78 plain overlayers' shifts by a mean 4%, and seven of those by 0.05 to 0.5 eV.", "lowest_structure_in_r²SCAN+rVV10": "Back bonds broken in the cell: 12. Added atoms that lie beneath a neighbour, other than H on N, O or a halogen: 0. Atoms other than H, N, O, S and halogens that lie over 1.2 Å from the starting places that they best match: 2 Ti (up to 2.6 Å). Still whole: 0 of the 14 HF. New bonds among the surface's own atoms: 6 Ti–O. These changes count from the rearranged start. Of the back bonds of the surface as it was first made it breaks fewer (11), so some may only undo that rearrangement. Formed, and still on the surface: 4 H₂O (1 bonded to an atom of the surface) and 2 H₃O⁺.", "reaction_energies_eV (negative is downhill)": [{"reaction": "HF(g) → HF(surface, split or whole)", "mean_from_the_starting_surface": {"r²SCAN+rVV10": -1.48, "RPBE": -0.83, "rev-vdW-DF2": -1.28, "HSE06": -1.22}, "methods_on_its_sign": "they agree", "mean_from_9_to_14_in_the_cell": {"r²SCAN+rVV10": -1.2, "RPBE": -0.78, "rev-vdW-DF2": -1.08, "HSE06": -1.04}}], "taking_off_an_atom": {"about": "The energy to take one atom of the surface into the gas, alone or with ligands from within 5 Å. PET-MAD-S ranked up to 12 unlike atoms that have enough within that reach, mostly with only their own and the nearest others, and DFT relaxed what the easiest of those left behind. That had no further search, so each value is an upper bound on its reaction's energy in this cell. A lone atom was taken from a modified site. Bonds and moves are net changes, since a like atom can drop into the hole. Only these products were tried.", "from_this_surface": [{"leaves_as": "TiF₄(g)", "its_unpaired_electrons_in_r²SCAN+rVV10": 0, "energy_eV": {"r²SCAN+rVV10": 3.12, "RPBE": 1.18, "rev-vdW-DF2": 2.49, "HSE06": 2.34}, "methods_on_the_sign": "they agree", "bonds_cut": {"Ti–O": 3, "Ti–F": 3}, "net_bonds_gained_by_the_rest": {"Ti–O": 2}, "its_ligands": "It had 3 of its 4 ligands, and took 1 from other atoms.", "atoms_tried": 9, "largest_move_of_the_rest_Å": 3.97}, {"leaves_as": "H₂O(g)", "its_unpaired_electrons_in_r²SCAN+rVV10": 0, "energy_eV": {"r²SCAN+rVV10": 0.91, "RPBE": 0.64, "rev-vdW-DF2": 0.87, "HSE06": 0.83}, "methods_on_the_sign": "they agree", "bonds_cut": {"O–H": 1}, "its_ligands": "It had 2 of its 2 ligands already.", "atoms_tried": 12, "largest_move_of_the_rest_Å": 1.26}]}, "the_modified_layer": {"about": "All in r²SCAN+rVV10, as means over each group. For the surface's own atoms, two numbers are the values before and after the modification. Bonds are judged by distance. A back bond joins two of the starting surface's atoms, other than H and terminal groups, and counts as broken once it's 25% longer or another atom has gone into it. ICOHP (more negative for a stronger covalent bond, and not a bond energy) and the bond order ICOBI come from our DFT code's own, still provisional projection, and compare only between bonds of the same elements. Bader's charges are left out where their basins are in doubt. Löwdin's depend on the projection, and show only trends.", "added_atoms": [{"atoms": "8 F, bonded to 1 Ti", "height_over_those_Å": 1.84, "Bader_charge_e": -0.7, "Löwdin_charge_e": -0.48, "F–Ti": {"length_Å": 1.862, "range_Å": [1.78, 1.93], "ICOHP_eV": -4.77, "ICOBI": 0.65}}, {"atoms": "6 F, bonded to 2 Ti", "height_over_those_Å": 0.04, "Bader_charge_e": -0.73, "Löwdin_charge_e": -0.47, "F–Ti": {"length_Å": 1.952, "range_Å": [1.87, 2.04], "ICOHP_eV": -3.47, "ICOBI": 0.4}}, {"atoms": "12 H, bonded to 1 O", "height_over_those_Å": -0.32, "Bader_charge_e": 0.66, "Löwdin_charge_e": 0.42, "H–O": {"length_Å": 0.987, "range_Å": [0.96, 1.04], "ICOHP_eV": -9.03, "ICOBI": 0.71}}, {"atoms": "2 H, bonded to 2 O", "height_over_those_Å": 0.0, "Bader_charge_e": 0.66, "Löwdin_charge_e": 0.39, "H–O": {"length_Å": 1.206, "ICOHP_eV": -5.38, "ICOBI": 0.42}}], "lowest_and_highest_added_atom_over_the_starting_top_Å": [-2.29, 1.17], "mean_distance_to_the_nearest_like_added_atom_Å": {"H": 1.61, "F": 2.54}, "the_surface's_atoms": [{"atoms": "2 O, bonded to 2 H of the added atoms", "rise_Å": 1.03, "Bader_charge_e": [-1.09, -1.22], "change_of_Löwdin_charge_e": -0.01, "back_bonds_an_atom": {"before": 2.0, "kept": 0.5, "broken": 1.5}, "kept_back_bonds": {"to": "Ti", "length_Å": [1.826, 2.047], "ICOHP_eV": [-6.04, -3.34], "ICOBI": [0.979, 0.452]}}, {"atoms": "4 lifted O, bonded to 3 H of the added atoms", "rise_Å": 2.47, "Bader_charge_e": [-1.13, -1.23], "change_of_Löwdin_charge_e": 0.09, "back_bonds_an_atom": {"before": 2.0, "kept": 0.0, "broken": 2.0}}, {"atoms": "1 Ti, bonded to 1 F of the added atoms", "rise_Å": -0.07, "Bader_charge_e": [2.32, 2.39], "change_of_Löwdin_charge_e": 0.02, "back_bonds_an_atom": {"before": 5.0, "kept": 5.0}, "kept_back_bonds": {"to": "O", "length_Å": [1.9, 1.922], "ICOHP_eV": [-4.83, -4.63], "ICOBI": [0.743, 0.682]}}, {"atoms": "5 Ti, bonded to 2 F of the added atoms", "rise_Å": -0.26, "Bader_charge_e": [2.29, 2.41], "change_of_Löwdin_charge_e": 0.05, "back_bonds_an_atom": {"before": 4.6, "kept": 3.6, "broken": 1.0, "new": {"O": 0.4}}, "kept_back_bonds": {"to": "O", "length_Å": [1.901, 1.91], "ICOHP_eV": [-5.01, -4.72], "ICOBI": [0.807, 0.705]}}, {"atoms": "3 Ti, bonded to 3 F of the added atoms", "rise_Å": -0.36, "Bader_charge_e": [2.3, 2.46], "change_of_Löwdin_charge_e": 0.11, "back_bonds_an_atom": {"before": 4.7, "kept": 2.3, "broken": 2.3, "new": {"O": 0.7}}, "kept_back_bonds": {"to": "O", "length_Å": [1.94, 1.93], "ICOHP_eV": [-4.17, -4.32], "ICOBI": [0.628, 0.655]}}], "broken_back_bonds_in_the_cell": 12, "held_by_hydrogen_bonds_alone": {"H₅O₂⁺": 2, "H₂O": 1}}, "levels_eV": {"about": "The edges are the highest filled and lowest empty levels on the mesh, from the vacuum over the top face. The whole slab's are often states of its untreated back, so the upper half's take only levels with a third or more of their weight above about the starting slab's middle, and can jump by 1 eV or more as a level crosses that share. They are a thin slab's, which may be surface states, and aren't the bulk's ionisation energy or electron affinity.", "edges": {"r²SCAN+rVV10": {"before": {"whole_slab": [-7.1, -4.71], "upper_half": [-7.31, -4.43]}, "after": {"whole_slab": [-7.45, -5.22], "upper_half": [-7.81, -5.22]}}, "HSE06": {"before": {"whole_slab": [-7.83, -4.29], "upper_half": [-8.03, -4.0]}, "after": {"whole_slab": [-8.23, -4.87], "upper_half": [-8.6, -4.87]}}}, "rise_of_the_vacuum_level_over_the_held_atoms'_potential": {"r²SCAN+rVV10": 0.35, "RPBE": 0.34, "rev-vdW-DF2": 0.32, "HSE06": 0.41}}, "other_structures": {"others_that_r²SCAN+rVV10_relaxed_to_within_0.01_to_0.2_eV_a_cell": 3, "some_with_other_sites_or_bonds (which needn't be the next lowest)": [{"r²SCAN+rVV10_energy_above_this_one_eV_a_cell": 5.49, "added_atoms": "9 H bonded to 1 O; 8 F bonded to 1 Ti; 5 H bonded to 1 F; 4 F bonded to 1 H; 1 F bonded to 1 H and 1 Ti; 1 F bonded to 2 Ti. Broken bonds of the surface's own: 0. New ones: 3."}]}, "structure": {"about": "Relaxed in r²SCAN+rVV10, in Cartesian Å, and without its 54 deepest atoms.", "cell": [[11.325, 0.0, 0.0], [0.0, 11.325, 0.0], [0.0, 0.0, 28.0]], "added": ["H 1.68 0.07 13.02", "H 5.62 7.49 13.00", "H 3.22 0.91 12.57", "H 7.11 8.39 12.53", "H 3.25 10.69 12.53", "H 7.22 6.83 12.52", "H 4.15 6.60 12.48", "H 0.24 10.54 12.47", "H 4.09 8.18 12.45", "H 0.19 0.80 12.44", "H 8.70 4.36 12.31", "H 9.98 3.48 12.29", "H 8.29 2.41 12.07", "H 7.90 0.80 11.93", "F 3.78 9.51 11.56", "F 7.73 5.68 11.53", "F 0.02 9.25 11.52", "F 11.23 2.08 11.48", "F 3.82 5.40 11.48", "F 7.54 9.57 11.48", "F 3.75 1.97 11.46", "F 11.21 5.49 11.45", "F 7.50 7.53 9.83", "F 3.74 11.30 9.78", "F 0.02 7.51 9.69", "F 7.56 11.30 9.66", "F 3.79 3.74 9.56", "F 11.31 3.73 9.56"], "others": ["O 2.90 0.12 13.05", "O 6.83 7.59 13.02", "O 0.49 0.03 12.98", "O 4.42 7.42 12.98", "O 9.08 3.51 12.62", "O 7.73 1.68 11.58", "O 11.31 11.29 9.91", "O 3.77 7.52 9.90", "O 7.53 3.72 9.87", "Ti 0.00 9.52 9.70", "Ti 11.32 5.62 9.67", "Ti 3.77 5.75 9.67", "Ti 7.55 5.50 9.65", "Ti 3.76 9.28 9.64", "Ti 11.30 1.73 9.64", "Ti 3.75 1.86 9.62", "Ti 7.55 9.40 9.62", "Ti 7.52 1.98 9.57", "O 9.42 9.37 9.28", "O 5.66 9.43 9.28", "O 5.67 5.64 9.28", "O 1.87 5.61 9.28", "O 1.88 9.41 9.27", "O 1.89 1.86 9.26", "O 5.64 1.81 9.26", "O 9.44 5.66 9.26", "O 9.43 1.85 9.23", "O 3.77 9.37 7.68", "O 7.55 5.60 7.68", "O 7.54 9.38 7.67", "O 11.31 9.43 7.67", "O 3.77 5.67 7.66", "O 3.76 1.81 7.64", "O 0.00 1.79 7.64", "O 7.53 1.89 7.64", "O 11.32 5.64 7.63", "Ti 5.65 5.62 7.28", "Ti 1.86 9.40 7.27", "Ti 1.88 5.62 7.27", "Ti 9.45 5.62 7.27", "Ti 5.65 9.40 7.27", "Ti 9.45 9.39 7.26", "Ti 9.45 1.85 7.26", "Ti 1.87 1.85 7.25", "Ti 5.63 1.84 7.25", "O 1.89 3.73 6.86", "O 5.62 3.73 6.86", "O 5.68 7.51 6.86", "O 1.87 7.52 6.86", "O 9.45 3.73 6.86", "O 9.43 7.51 6.86", "O 9.40 11.28 6.86", "O 5.67 11.28 6.86", "O 1.90 11.28 6.85"]}, "run_times": ["r²SCAN+rVV10 relaxation of the starting surface in our DFT code, with other functionals' single points, 2 runs (108 atoms): 575 to 1,186 s each on 16 vCPUs (AMD EPYC, AMD EPYC 9755).", "r²SCAN+rVV10 relaxations of a gas in our DFT code, with other functionals' single points, 3 runs (2 to 5 atoms): 167 to 1,851 s each on 8 vCPUs (AMD EPYC).", "relaxations with the treatment undone, on the learned potential PET-MAD-S (1.6): 58 s on 16 vCPUs (AMD EPYC 9755).", "HSE06 single points in our DFT code, from r²SCAN+rVV10's states, 2 runs (108 to 136 atoms): 47 to 157 s each on one H100.", "basin hopping on the learned potentials PET-MAD-XS and PET-MAD-S (1.6), 2 runs (136 atoms): 5,427 to 5,699 s each on 16 vCPUs (AMD EPYC).", "random changes to structures, with no calculation: 11 s on 4 vCPUs (AMD EPYC).", "relaxations with a learned potential, and not DFT, 5 runs (136 atoms): 3 to 46 s each on one shared H100.", "r²SCAN+rVV10 relaxations of a coverage's candidates in our DFT code, with other functionals' single points (136 atoms): 6,498 s on 16 vCPUs (AMD EPYC 9755).", "basin hopping on the learned potentials PET-MAD-XS and PET-MAD-S (1.6) (136 atoms): 5,513 s on 32 vCPUs (Intel Xeon).", "r²SCAN+rVV10 relaxations of the surfaces that products leave behind, in our DFT code, with other functionals' single points (131 atoms): 5,211 s on 16 vCPUs (AMD EPYC 9755)."]}